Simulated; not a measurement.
{"formula": "Y3Se", "space_group": "P-6m2", "property": "electric field gradients and quadrupole couplings", "method": {"name": "r²SCAN+rVV10", "program": "dft", "known_error": "In our tests on 74 crystals, none a known magnet or with a U, 83 quadrupole couplings lay typically 10% from the measured ones, but small ones can be far off, and in four salts with nearly degenerate d orbitals Fe's Mössbauer splittings were mostly 1.6 to 3 times too large."}, "notes": ["The gradients are for atoms at rest. Vzz is the tensor's principal value of largest size. A site's number counts its element's sites in the structure's order.", "The gradients are those of the magnetic state, whose order, uneven filling of the orbitals or slight distortion can give a site a gradient or an asymmetry that the structure's symmetry forbids. Where it makes a site's atoms differ, the largest is given.", "The remaining notes are on the crystal's structure and ground state.", "r²SCAN+rVV10 can give a metal moments that are too large, or that the real one lacks, and can choose the wrong order."], "caution": "Some of these results are doubtful; see the notes after them.", "values": {"sites": {"Y1": {"Vzz_1e21_V_per_m2": 0.86, "asymmetry": 0.0}, "Y2": {"Vzz_1e21_V_per_m2": -2.56, "asymmetry": 0.0}, "Se": {"Vzz_1e21_V_per_m2": 5.57, "asymmetry": 0.0, "Vzz_axis": "along c"}}}, "structure": {"cell": {"a": 3.741, "c": 9.639}, "sites": [["Y", "1a", 0, 0, 0], ["Y", "2h", "1/3", "2/3", 0.2978], ["Se", "1b", 0, 0, 0.5]], "relaxed_in": "r²SCAN+rVV10", "starting_structure": "a calculated one from the Alexandria database"}, "ground_state": {"method": "r²SCAN+rVV10", "program": "dft", "energy_above_hull_meV_per_atom": 88, "magnetic_order": "antiferromagnetic", "kind_of_order_is_decided_in_this_method": false}, "notes_on_the_results": {"notes": ["By Löwdin's projections, Se's p orbital along the axis of Vzz holds 1.54 electrons, and the two across it 1.58 each on average. These counts move charge from anions to cations, so they compare only between sites with like neighbours, and to about 0.03 electron. In our tests an imbalance of under 0.2 electron followed the gradient poorly.", "At Y1 and Y2, a coarser mesh of k-points may change the gradient by up to a quarter, or by 0.04 × 10²¹ V/m² where it is small.", "The remaining notes are on the crystal's structure and ground state.", "Another structure of this formula, one from Alexandria in space group R-3m, lies 46 meV per atom below the crystal.", "The magnetic order is undecided, since the lowest states are too close to rank with confidence."]}, "run_times": {"this_property": ["r²SCAN+rVV10 single point with electric field gradients, 2 runs (8 atoms, spin-polarised): 71 s (1,156 k-points) and 96 s (2,420 k-points) on 16 vCPUs (Intel Xeon).", "r²SCAN+rVV10 single point (8 atoms, 1,296 k-points, spin-polarised): 73 s on 16 vCPUs (Intel Xeon).", "Together these used 64 vCPU-minutes."]}}